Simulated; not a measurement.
{"material": "amorphous SiO₂/largely crystalline HfO₂ with an oxide layer of 50% Ge and 50% Mo", "family": "dipole layers between amorphous silica and largely crystalline hafnia", "design": {"dopant": "Mo", "codopant": "Ge", "share": 50}, "added_cations_1e14_per_cm2": {"Ge": 3.63, "Mo": 3.63}, "method": "Learned potentials made this structure. NEP89 quenched the two films, and PET-MAD relaxed them, and then, with every mass set to 25 u, melted the middle of the stack at 5000 K, held it at 3200 K for 4.5 ps, cooled it to 1400 K in 9 ps and then to 100 K, and relaxed it. r²SCAN at 500 eV (PAW, Γ point, dipole correction) then relaxed it for up to 12 steps, towards 0.12 eV/Å. Atoms tagged 0 stayed where the potentials put them, and those tagged 2 moved as one body. The undoped stacks' and crystalline oxides' values were calculated beforehand in the DFT code, with the same PAW files. A threshold shift is the vacuum step of a blank, which is the same stack with a layer of HfO₂, less this stack's.", "check_against_measurements": "This method missed its check: for six elements, differences between mean shifts were 0.32 V off, where 0.25 was allowed and predicting no change gives 0.44. That supports a large change's direction, and not its size. The other quantities are unchecked. No measured shift was compared for Ge. No measured shift was compared for Mo.", "limits": "There is no silicon channel, gate metal or fixed charge, and the layer was put at the interface by hand. The potentials have no explicit long-range electrostatics. PET-MAD's energies favour large dipoles more than r²SCAN's do, so it probably exaggerates differences between layers. The slab's free faces can set its gap. The melt's height is fixed by an assumed volume for each oxide, which the added thickness mostly repeats.", "note": "This is one small glass. Its step scatters from glass to glass by 0.6 to 1.2 V, depending on the layer, so only the mean of many is a prediction. A state's shares are as the DFT code divides it among the atoms, and another division would give other shares.", "zero_of_the_shifts": "The blank only adds HfO₂ to HfO₂, which should shift nothing, yet its vacuum step lies 0.26 ± 0.05 V from that of the stack with no layer, for an unknown cause. So the zero of these shifts is unsure by about that much, and those from the blank were mostly more negative than the measured ones.", "threshold_shift_of_all_cells_V": {"mean": -0.362, "standard_error": 0.067, "cells": 127, "mean_from_the_stack_with_no_layer": -0.097}, "r2SCAN": {"vacuum_step_hafnia_less_silica_eV": -1.126, "slab_gap_eV": 2.41, "highest_filled_state_shares": {"O": 0.95, "Si": 0.0, "Hf": 0.05, "Mo": 0.0, "Ge": 0.0}, "lowest_empty_state_shares": {"O": 0.39, "Si": 0.01, "Hf": 0.01, "Mo": 0.57, "Ge": 0.02}, "threshold_shift_V": -0.458, "largest_force_left_eV_per_angstrom": 0.166, "dopants": {"Ge": {"effective_coordination_number": 4.22, "oxygen_bond_angstrom": 1.772, "share_of_its_oxygens_on_Si": 0.07, "share_of_its_oxygens_on_Hf": 0.53}, "Mo": {"effective_coordination_number": 4.1, "oxygen_bond_angstrom": 1.791, "share_of_its_oxygens_on_Si": 0.18, "share_of_its_oxygens_on_Hf": 0.35}}, "Si_O_Si_bridges": 46, "oxygens_on_one_Si": 4, "O_O_bonds": 0}, "structure_from_the_learned_potentials": {"cell_angstrom": [10.5, 10.5, 30.0], "elements": "O O Si O O O O Si O O O Si O O O Si O Si Si O O O O O O O Si O Si Si O O O Si O O Si O Si O Si O O O O Si O O Si O Si O O O O Si O O Si O O Si Si O O Si Si O Si Si O O O Hf O Hf O Hf Hf Hf Hf Hf O O O O O Hf O O O O O O O Hf O Hf O Hf O Hf O O Hf O Hf O Hf O O O Hf O O O O Hf O O O O O Hf O Hf Hf O O O Hf O Hf O O O O Hf O Hf O O O O Mo Ge O O O O O O O O Mo O O O O Ge Ge Mo O O O O O O O O Mo Ge", "tags": "0111011001111001111101001101100101010000011001100000110001111011000011011112221212222212111212112221222111221211112221221212112112111111222221211111111111111111111111111111", "positions_angstrom": [[8.967, 6.445, 8.28], [8.032, 3.495, 14.597], [0.904, 3.293, 12.995], [5.01, 6.9, 9.741], [9.405, 0.626, 8.166], [8.536, 6.17, 12.536], [9.259, 4.818, 10.391], [9.169, 3.607, 6.411], [5.308, 5.463, 5.452], [3.091, 5.626, 14.31], [10.037, 10.02, 12.707], [7.546, 7.313, 11.947], [4.499, 8.824, 11.551], [7.286, 8.563, 8.044], [1.901, 3.538, 7.693], [0.748, 0.268, 11.972], [8.368, 0.081, 10.758], [2.167, 4.195, 9.106], [9.563, 10.401, 9.614], [2.796, 9.554, 9.801], [4.008, 9.13, 7.533], [3.633, 4.831, 9.334], [6.119, 5.39, 7.885], [0.86, 5.498, 8.954], [3.722, 0.914, 11.464], [7.769, 8.746, 12.649], [3.455, 10.267, 8.528], [5.966, 2.283, 13.378], [3.293, 9.859, 11.321], [6.698, 5.622, 6.333], [3.082, 10.198, 5.371], [0.388, 0.435, 10.385], [2.336, 0.606, 7.705], [8.466, 10.178, 12.365], [7.866, 4.524, 5.986], [1.0, 1.76, 12.558], [9.377, 0.523, 6.539], [7.292, 7.122, 5.978], [1.704, 3.716, 6.09], [3.676, 7.601, 5.237], [1.979, 0.696, 6.11], [1.976, 9.754, 12.236], [6.289, 9.8, 15.728], [3.804, 6.419, 7.417], [4.608, 0.813, 9.051], [3.315, 5.166, 12.774], [5.297, 2.803, 10.709], [8.884, 2.026, 6.087], [8.414, 7.812, 8.955], [9.402, 3.874, 7.996], [4.685, 5.792, 8.608], [0.396, 0.261, 5.962], [2.623, 2.776, 9.942], [2.032, 4.255, 12.33], [2.661, 4.949, 5.528], [9.754, 5.168, 8.901], [0.123, 4.007, 5.729], [7.308, 3.954, 11.89], [5.833, 3.333, 12.161], [6.018, 6.839, 12.164], [7.756, 7.436, 10.363], [7.172, 8.71, 6.41], [8.75, 4.679, 11.91], [4.701, 4.378, 12.667], [8.358, 9.813, 6.041], [4.127, 9.036, 5.916], [3.829, 6.07, 5.834], [2.122, 2.226, 5.534], [4.723, 7.25, 11.289], [4.037, 1.91, 10.221], [5.762, 9.239, 5.744], [9.653, 8.817, 9.246], [7.257, 1.811, 20.835], [7.285, 3.377, 19.5], [3.217, 3.19, 16.992], [3.78, 9.443, 23.228], [0.278, 5.562, 24.708], [2.027, 1.607, 24.331], [5.754, 0.554, 17.378], [7.275, 4.199, 23.238], [5.375, 5.892, 20.669], [2.028, 6.859, 24.336], [9.018, 5.609, 22.756], [7.28, 8.007, 24.763], [9.016, 0.358, 22.745], [0.278, 8.005, 24.758], [3.859, 9.671, 21.138], [0.277, 4.196, 23.233], [7.324, 9.768, 20.977], [1.973, 2.026, 19.171], [4.044, 9.574, 14.006], [5.53, 8.329, 22.947], [5.388, 9.958, 19.099], [2.026, 5.608, 22.752], [0.312, 6.968, 20.743], [0.475, 8.43, 19.246], [7.275, 2.754, 24.76], [7.277, 9.445, 23.228], [9.024, 3.083, 22.944], [8.966, 6.09, 20.629], [9.027, 8.329, 22.944], [0.276, 9.444, 23.229], [7.272, 0.312, 24.702], [2.0, 4.483, 19.089], [6.975, 8.494, 19.372], [0.236, 9.741, 21.006], [9.023, 1.608, 24.33], [5.526, 3.082, 22.946], [2.011, 0.612, 20.616], [5.529, 5.611, 22.754], [3.72, 4.426, 21.054], [9.427, 9.473, 15.78], [0.23, 3.222, 19.476], [8.95, 4.691, 19.185], [3.779, 0.309, 24.701], [2.029, 3.079, 22.941], [0.278, 2.752, 24.753], [9.08, 0.621, 20.512], [5.525, 0.359, 22.742], [3.778, 8.004, 24.758], [7.234, 4.5, 21.133], [2.028, 8.329, 22.944], [7.094, 6.976, 20.768], [5.529, 6.858, 24.341], [5.768, 7.325, 15.03], [3.702, 3.236, 19.349], [5.525, 1.605, 24.331], [0.38, 3.112, 17.268], [3.662, 6.989, 21.19], [0.269, 0.312, 24.701], [5.548, 0.691, 20.67], [8.957, 2.16, 19.087], [1.991, 5.804, 20.644], [8.941, 7.871, 19.414], [4.022, 10.245, 16.706], [0.211, 1.759, 20.916], [7.274, 5.562, 24.718], [9.026, 6.859, 24.34], [3.774, 2.751, 24.76], [3.778, 4.196, 23.235], [2.025, 0.356, 22.748], [10.079, 10.341, 18.563], [3.777, 5.561, 24.71], [2.299, 9.628, 19.268], [7.314, 1.992, 14.734], [9.05, 0.046, 17.128], [9.94, 3.901, 12.714], [3.451, 7.709, 16.179], [6.038, 2.065, 16.033], [3.826, 1.757, 20.791], [0.343, 7.721, 17.384], [5.475, 4.521, 19.175], [6.688, 4.993, 16.42], [7.96, 0.768, 13.425], [1.696, 3.739, 16.349], [1.293, 3.28, 14.621], [0.287, 4.462, 21.097], [7.032, 7.496, 17.521], [7.567, 10.229, 18.066], [10.12, 7.884, 15.848], [3.563, 8.338, 19.88], [4.653, 9.043, 15.468], [0.909, 7.567, 14.671], [3.404, 6.465, 11.82], [5.572, 2.038, 18.844], [8.604, 1.397, 16.115], [5.084, 7.532, 19.302], [8.828, 6.73, 15.442], [2.269, 7.247, 19.189], [1.575, 5.527, 16.462], [7.067, 6.591, 16.034], [2.285, 6.756, 15.361]]}, "structure_after_r2SCAN": {"cell_angstrom": [10.5, 10.5, 30.0], "elements": "O O Si O O O O Si O O O Si O O O Si O Si Si O O O O O O O Si O Si Si O O O Si O O Si O Si O Si O O O O Si O O Si O Si O O O O Si O O Si O O Si Si O O Si Si O Si Si O O O Hf O Hf O Hf Hf Hf Hf Hf O O O O O Hf O O O O O O O Hf O Hf O Hf O Hf O O Hf O Hf O Hf O O O Hf O O O O Hf O O O O O Hf O Hf Hf O O O Hf O Hf O O O O Hf O Hf O O O O Mo Ge O O O O O O O O Mo O O O O Ge Ge Mo O O O O O O O O Mo Ge", "tags": "0111011001111001111101001101100101010000011001100000110001111011000011011112221212222212111212112221222111221211112221221212112112111111222221211111111111111111111111111111", "positions_angstrom": [[8.967, 6.445, 8.28], [7.983, 3.383, 14.748], [0.758, 3.271, 13.054], [4.979, 6.908, 9.734], [9.405, 0.626, 8.166], [8.487, 6.163, 12.475], [9.191, 4.779, 10.367], [9.169, 3.607, 6.411], [5.308, 5.463, 5.452], [2.721, 5.73, 14.191], [9.901, 10.067, 12.745], [7.479, 7.297, 11.912], [4.366, 8.762, 11.584], [7.286, 8.563, 8.044], [1.901, 3.538, 7.693], [0.634, 0.276, 12.009], [8.283, 0.071, 10.741], [2.165, 4.189, 9.105], [9.505, 10.416, 9.625], [2.763, 9.541, 9.775], [4.008, 9.13, 7.533], [3.647, 4.799, 9.306], [6.119, 5.39, 7.885], [0.86, 5.498, 8.954], [3.615, 0.87, 11.442], [7.677, 8.726, 12.623], [3.455, 10.267, 8.528], [5.808, 2.346, 13.514], [3.18, 9.818, 11.323], [6.698, 5.622, 6.333], [3.082, 10.198, 5.371], [0.294, 0.492, 10.426], [2.336, 0.606, 7.705], [8.337, 10.18, 12.356], [7.866, 4.524, 5.986], [0.929, 1.726, 12.676], [9.377, 0.523, 6.539], [7.292, 7.122, 5.978], [1.704, 3.716, 6.09], [3.676, 7.601, 5.237], [1.979, 0.696, 6.11], [1.819, 9.695, 12.178], [5.681, 9.625, 15.769], [3.804, 6.419, 7.417], [4.608, 0.813, 9.051], [3.133, 5.151, 12.745], [5.204, 2.782, 10.82], [8.884, 2.026, 6.087], [8.414, 7.812, 8.955], [9.402, 3.874, 7.996], [4.685, 5.792, 8.608], [0.396, 0.261, 5.962], [2.589, 2.772, 9.948], [1.893, 4.178, 12.321], [2.661, 4.949, 5.528], [9.754, 5.168, 8.901], [0.123, 4.007, 5.729], [7.184, 3.972, 11.96], [5.703, 3.363, 12.262], [5.952, 6.805, 12.147], [7.699, 7.429, 10.332], [7.172, 8.71, 6.41], [8.653, 4.658, 11.884], [4.551, 4.398, 12.767], [8.358, 9.813, 6.041], [4.127, 9.036, 5.916], [3.829, 6.07, 5.834], [2.122, 2.226, 5.534], [4.64, 7.207, 11.281], [3.984, 1.889, 10.238], [5.762, 9.239, 5.744], [9.637, 8.825, 9.278], [6.485, 1.503, 20.719], [6.502, 3.093, 19.402], [2.626, 2.89, 17.053], [2.965, 9.142, 23.103], [-0.536, 5.261, 24.582], [1.212, 1.306, 24.206], [5.169, 0.43, 17.309], [6.461, 3.898, 23.113], [4.571, 5.616, 20.551], [1.214, 6.558, 24.211], [8.204, 5.309, 22.631], [6.466, 7.706, 24.637], [8.201, 0.058, 22.619], [-0.537, 7.704, 24.633], [3.105, 9.36, 21.002], [-0.537, 3.895, 23.108], [6.503, 9.454, 20.861], [1.162, 1.743, 19.069], [3.801, 9.972, 13.765], [4.716, 8.028, 22.822], [4.702, 9.718, 18.91], [1.212, 5.308, 22.627], [-0.491, 6.646, 20.624], [-0.32, 8.084, 19.123], [6.461, 2.453, 24.635], [6.463, 9.144, 23.103], [8.21, 2.782, 22.819], [8.147, 5.799, 20.512], [8.212, 8.028, 22.819], [-0.538, 9.143, 23.104], [6.458, 0.011, 24.577], [1.251, 4.21, 18.865], [6.189, 8.198, 19.217], [-0.568, 9.416, 20.896], [8.209, 1.308, 24.205], [4.711, 2.782, 22.821], [1.176, 0.307, 20.493], [4.714, 5.31, 22.629], [2.903, 4.128, 20.929], [8.672, 9.068, 15.702], [-0.578, 2.915, 19.315], [8.133, 4.414, 19.068], [2.965, 0.008, 24.576], [1.215, 2.779, 22.816], [-0.537, 2.452, 24.628], [8.272, 0.3, 20.372], [4.71, 0.059, 22.617], [2.964, 7.703, 24.633], [6.435, 4.219, 21.021], [1.213, 8.029, 22.819], [6.282, 6.691, 20.625], [4.715, 6.557, 24.215], [4.92, 7.41, 14.817], [2.937, 2.91, 19.265], [4.711, 1.304, 24.206], [-0.322, 3.148, 17.136], [2.837, 6.683, 21.086], [-0.545, 0.011, 24.576], [4.765, 0.377, 20.556], [8.175, 1.867, 18.944], [1.187, 5.481, 20.509], [8.14, 7.588, 19.306], [3.411, 10.463, 16.449], [-0.612, 1.441, 20.771], [6.46, 5.262, 24.593], [8.212, 6.559, 24.215], [2.96, 2.451, 24.635], [2.963, 3.895, 23.11], [1.21, 0.056, 22.623], [9.452, 10.019, 18.471], [2.963, 5.261, 24.585], [1.511, 9.304, 19.162], [7.175, 1.924, 14.799], [8.452, -0.309, 17.035], [9.793, 3.829, 12.697], [2.518, 8.074, 15.711], [5.98, 1.942, 16.202], [3.012, 1.421, 20.678], [-0.554, 7.238, 17.307], [4.697, 4.259, 19.064], [5.606, 4.874, 15.837], [7.734, 0.76, 13.372], [1.191, 3.725, 16.503], [1.014, 3.384, 14.7], [-0.479, 4.133, 20.94], [6.178, 7.123, 17.388], [6.96, 10.011, 18.006], [9.3, 7.449, 15.741], [2.742, 8.026, 19.786], [3.988, 9.213, 15.241], [0.072, 7.066, 14.566], [3.309, 6.386, 11.722], [4.785, 1.793, 18.816], [8.427, 1.102, 16.021], [4.273, 7.278, 19.199], [7.91, 6.465, 15.225], [1.471, 6.925, 19.064], [1.422, 5.518, 16.491], [6.133, 6.468, 15.761], [1.667, 6.685, 15.164]]}, "run_times": ["melt and quench of 2 cells with the learned potential PET-MAD, 64 runs (172 atoms): 2,213 to 8,244 s each on 4 vCPUs (AMD EPYC, Intel Xeon).", "r²SCAN relaxation, 128 runs (172 atoms): 115 to 1,035 s each on 16 vCPUs (AMD EPYC, Intel Xeon).", "HSE06 single point, 4 runs (172 atoms): 483 to 725 s each on 16 vCPUs (AMD EPYC, Intel Xeon)."]}